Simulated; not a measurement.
{"formula": "K3YF6", "space_group": "P2_1/c", "property": "refractive index and optical absorption", "method": {"name": "r²SCAN by independent particles, moved to HSE06's gap, without excitons, local fields, phonons or spin–orbit coupling", "program": "dft", "known_error": "In our tests on 54 crystals with direct gaps over 1.2 eV, it missed the refractive index measured below the gap by 3% on average, while Abbe numbers were about a quarter too high, and absorption near the edge was often only half the measured."}, "notes": ["The onsets rest on HSE06's gap, which is too narrow in such halides, and leave out excitons, which lower a real edge and so take back part of that error. In our tests on five, that gap lay from 1.5 eV under the measured edge of absorption to 0.3 above it.", "The remaining notes are on the crystal's structure and ground state.", "The gap of a halide in r²SCAN is typically 25 to 35% too narrow, by our tests."], "values": {"refractive_index_at_long_wavelengths": 1.4, "electronic_permittivity": 1.95, "refractive_index_at_589_nm": 1.4, "birefringence_at_long_wavelengths": 0.005, "birefringence_at_589_nm": 0.005, "abbe_number": 99, "onset_of_direct_absorption_at_1_per_μm_eV": 8.9, "onset_above_band_gap_eV": 0.16, "onset_of_direct_absorption_at_10_per_μm_eV": 9.6, "direct_absorption_at_589_nm_per_μm": 0, "efficiency_of_an_ideal_solar_cell_0.5_μm_thick_by_direct_absorption_percent": 0.0}, "structure": {"cell": {"a": 6.291, "b": 6.57, "c": 10.805, "beta": 124.17}, "sites": [["K", "2a", 0, 0, 0], ["K", "4e", 0.2224, 0.0556, 0.7426], ["Y", "2d", 0.5, 0, 0.5], ["F", "4e", 0.1706, 0.1786, 0.4496], ["F", "4e", 0.2507, 0.7328, 0.4225], ["F", "4e", 0.3965, 0.0643, 0.2751]], "relaxed_in": "r²SCAN", "starting_structure": "a calculated one from the Materials Project"}, "ground_state": {"method": "r²SCAN", "program": "dft", "energy_above_hull_meV_per_atom": 22, "magnetic_order": "none"}, "notes_on_the_results": {"notes": ["Every transition is moved up by 1.33 eV, which makes the least direct gap 8.84 eV, as in HSE06. The band gap in HSE06 is 8.74 eV, and without phonons nothing is absorbed between the two.", "The transition across r²SCAN's least direct gap, at Γ, is allowed: its Kane energy 2|p|²/m is 1.57 eV, as a mean over polarisations. That is summed over the 4 transitions within about 0.03 eV of the lowest. Another strong transition lies only 0.07 eV higher, and isn't counted.", "The polarisations' onsets lie close together: their spread, from where one reaches 1 per μm to where all do, is 0.04 eV.", "Up to 16 eV, the mean ε₂, smoothed, has peaks of 3.5 at 11.1 eV, 1.7 at 13.3 eV and 1.8 at 14.9 eV."]}, "run_times": {"this_property": ["HSE06 single point with band energies (20 atoms, 18 k-points, bands at 6 k-points): 23 s on 16 vCPUs (AMD EPYC).", "r²SCAN single point with independent-particle optics, 2 runs (20 atoms, 54 k-points): 38 s (1 k-point for the optics, 68 empty bands) and 15 min (100 empty bands) on 4 vCPUs (AMD EPYC).", "Together these used 70 vCPU-minutes."]}}